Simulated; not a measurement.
{"formula": "Mg3Rh2", "space_group": "P4/mbm", "property": "orbital make-up of the electronic states", "method": {"name": "r²SCAN, with Löwdin's projections of the states", "program": "our DFT code", "known_error": "In our tests on 61 crystals, our DFT code and VASP agreed within 0.05 eV on a centre and 1 point on a share nine times in ten, but another choice of orbitals often changes a share by 10 to 60% of itself, and typically moves a centre by 0.1 eV, or by 0.3 for an early metal's d and 0.7 for a metal's p."}, "notes": ["Our DFT code projects the states on free atoms' orbitals, made orthogonal by Löwdin's method, and our own script averages over energy, so counts and shares are approximate.", "A shell's centre is the mean energy of the middle 80% of its filled states, over all its element's atoms, and its marks are the means around their 10% and 90% points. Its count includes its share of the bonds, so a formally empty shell has one too.", "Energies are from the Fermi level, and states are counted down to −12 eV. A shell may have gaps between its marks, so its centre is a mean and needn't be a level. Weight in a distant band can pull a mark far out, and the centre too.", "Densities of states are of both spins, and are converged to about 5%, except beside narrow peaks and in dips. Those at the Fermi level are averaged over about 0.1 eV, so beside a steep edge they take in its tail."], "caution": "Some of these results are doubtful; see the notes after them.", "structure": {"cell": {"a": 6.813, "c": 3.6}, "sites": [["Mg", "2a", 0, 0, 0], ["Mg", "4h", 0.1579, 0.6579, 0.5], ["Rh", "4g", 0.3599, 0.8599, 0]], "relaxed_in": "r²SCAN", "starting_structure": "a calculated one from the Alexandria database"}, "values": {"filled_shells": {"Rh 4d": {"electrons_per_atom": 9.0, "centre_eV": -2.11, "lower_mark_eV": -3.5, "upper_mark_eV": -0.9}}, "states_at_the_fermi_level_per_eV_per_atom": 0.21, "mean_states_per_eV_per_atom_in_ranges_from_the_fermi_level": {"−1.5 to 0 eV": 0.82, "−0.3 to 0 eV": 0.22, "0 to 0.3 eV": 0.23, "0 to 1.5 eV": 0.37}, "shares_at_the_fermi_level_percent": {"Rh 4d": 52, "the rest": 48}, "states_at_the_fermi_level_per_eV_per_atom_of_its_element": {"Rh 4d": 0.27}}, "ground_state": {"method": "r²SCAN", "program": "our DFT code", "energy_above_hull_meV_per_atom": 52, "magnetic_order": "none"}, "notes_on_the_results": {"notes": ["Within 1.5 eV of the Fermi level the density of states, per eV and atom and averaged over about 0.1 eV, is highest (1.58) at −1.10 eV. Within 1.5 eV of the Fermi level it is lowest (0.18) at −0.05 eV.", "The rest of the states lies in shells that aren't named, such as most elements' outer s, or in no orbital, as between the atoms. At the Fermi level it is so large that the named shells are a poor description. Most metals' empty p shells aren't projected on, so their neighbours' counts and shares take in part of that weight.", "The remaining notes are on the crystal's structure and ground state.", "The crystal lies 52 meV per atom above another structure of this formula, one built by analogy with a form of Rh₂Pt₃, in space group I4/mmm."]}, "run_times": {"this_property": ["Our DFT code, r²SCAN single point with density of states (10 atoms, 250 k-points, 1,800-point k-mesh for the density of states): 17 s on 16 vCPUs (AMD EPYC)."]}}